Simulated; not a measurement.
{"material": "amorphous SiO₂/largely crystalline HfO₂ with an oxide layer of 75% In and 25% Mg", "family": "dipole layers between amorphous silica and largely crystalline hafnia", "design": {"dopant": "Mg", "codopant": "In", "share": 75}, "added_cations_1e14_per_cm2": {"In": 5.44, "Mg": 1.81}, "method": "Learned potentials made this structure. NEP89 quenched the two films, and PET-MAD relaxed them, and then, with every mass set to 25 u, melted the middle of the stack at 5000 K, held it at 3200 K for 4.5 ps, cooled it to 1400 K in 9 ps and then to 100 K, and relaxed it. r²SCAN at 500 eV (PAW, Γ point, dipole correction) then relaxed it for up to 12 steps, towards 0.12 eV/Å. Atoms tagged 0 stayed where the potentials put them, and those tagged 2 moved as one body. The undoped stacks' and crystalline oxides' values were calculated beforehand in the DFT code, with the same PAW files. A threshold shift is the vacuum step of a blank, which is the same stack with a layer of HfO₂, less this stack's.", "check_against_measurements": "This method missed its check: for six elements, differences between mean shifts were 0.32 V off, where 0.25 was allowed and predicting no change gives 0.44. That supports a large change's direction, and not its size. The other quantities are unchecked. No measured shift was compared for In.", "limits": "There is no silicon channel, gate metal or fixed charge, and the layer was put at the interface by hand. The potentials have no explicit long-range electrostatics. PET-MAD's energies favour large dipoles more than r²SCAN's do, so it probably exaggerates differences between layers. The slab's free faces can set its gap. The melt's height is fixed by an assumed volume for each oxide, which the added thickness mostly repeats.", "note": "This is one small glass. Its step scatters from glass to glass by 0.6 to 1.2 V, depending on the layer, so only the mean of many is a prediction. A state's shares are as the DFT code divides it among the atoms, and another division would give other shares.", "zero_of_the_shifts": "The blank only adds HfO₂ to HfO₂, which should shift nothing, yet its vacuum step lies 0.26 ± 0.05 V from that of the stack with no layer, for an unknown cause. So the zero of these shifts is unsure by about that much, and those from the blank were mostly more negative than the measured ones.", "threshold_shift_of_all_cells_V": {"mean": -0.276, "standard_error": 0.065, "cells": 128, "mean_from_the_stack_with_no_layer": -0.012}, "r2SCAN": {"vacuum_step_hafnia_less_silica_eV": -1.804, "slab_gap_eV": 2.4, "highest_filled_state_shares": {"O": 0.95, "Si": 0.04, "Hf": 0.0, "In": 0.0, "Mg": 0.0}, "lowest_empty_state_shares": {"O": 0.57, "Si": 0.03, "Hf": 0.05, "In": 0.35, "Mg": 0.01}, "threshold_shift_V": 0.416, "largest_force_left_eV_per_angstrom": 0.109, "dopants": {"In": {"effective_coordination_number": 4.45, "oxygen_bond_angstrom": 2.103, "share_of_its_oxygens_on_Si": 0.55, "share_of_its_oxygens_on_Hf": 0.45}, "Mg": {"effective_coordination_number": 4.28, "oxygen_bond_angstrom": 2.024, "share_of_its_oxygens_on_Si": 0.33, "share_of_its_oxygens_on_Hf": 0.89}}, "Si_O_Si_bridges": 38, "oxygens_on_one_Si": 20, "O_O_bonds": 0}, "structure_from_the_learned_potentials": {"cell_angstrom": [10.5, 10.5, 29.0], "elements": "O O O Si O O Si Si O O O O O O Si O O Si Si O O O Si O O Si Si Si Si O O O Si Si O O O O O O O O O Si O Si O O O O O O Si Si Si O Si O Si O Si O O Si O Si Si O O O O O O O Hf O O O Hf O O O Hf O O O O Hf Hf Hf O Hf Hf Hf O Hf Hf O Hf O Hf Hf O O O Hf Hf O O O O O Hf O O O Hf O O O Hf Hf O Hf O Hf Hf O O O O O O O O O Hf O O O O O O O In O O O O O Mg O In O In Mg In O O In In O O", "tags": "0010101110110011100001100000111101010111100011001100110001111111000011002121222112111212221121211121112122122111121222122221211111122211222212121111111111111111111", "positions_angstrom": [[1.993, 1.491, 8.922], [4.124, 2.274, 7.525], [9.122, 1.467, 15.07], [9.264, 4.665, 6.0], [8.646, 8.837, 9.9], [5.684, 2.677, 5.493], [5.288, 0.059, 9.402], [4.037, 3.533, 11.34], [8.15, 0.847, 10.266], [8.797, 4.752, 7.555], [1.38, 0.538, 14.084], [8.935, 6.986, 11.676], [2.145, 7.383, 7.985], [10.11, 0.345, 8.677], [5.687, 5.337, 9.939], [9.329, 9.568, 12.211], [3.336, 3.333, 9.893], [0.971, 0.713, 7.914], [4.201, 2.12, 5.919], [4.209, 0.537, 5.557], [8.827, 8.846, 6.01], [6.978, 3.047, 19.302], [8.724, 10.269, 9.212], [0.707, 1.694, 6.631], [6.186, 9.282, 5.989], [2.077, 8.446, 6.752], [9.853, 7.606, 6.32], [4.667, 9.713, 6.378], [8.505, 2.943, 19.777], [6.388, 0.129, 13.958], [6.583, 6.537, 10.538], [6.527, 4.753, 8.702], [0.854, 7.152, 8.949], [7.341, 6.797, 11.917], [7.365, 2.613, 7.624], [5.514, 4.161, 11.053], [4.688, 10.034, 7.966], [5.165, 1.514, 9.854], [1.463, 5.838, 9.742], [0.491, 8.096, 10.277], [6.697, 8.054, 12.726], [10.065, 7.369, 7.946], [2.804, 2.816, 5.346], [7.881, 3.848, 8.542], [5.911, 9.524, 10.42], [8.51, 2.237, 11.073], [1.689, 9.894, 7.357], [1.978, 3.761, 7.623], [7.483, 2.047, 12.304], [4.197, 5.893, 9.579], [3.549, 8.567, 6.077], [7.71, 10.076, 8.013], [7.49, 5.237, 14.393], [2.882, 5.906, 10.568], [2.926, 2.761, 8.492], [8.186, 3.61, 5.327], [1.425, 3.113, 6.238], [6.96, 5.532, 12.891], [9.616, 8.378, 11.134], [3.533, 7.011, 14.126], [1.265, 9.465, 14.51], [10.334, 8.965, 15.046], [4.476, 1.492, 15.161], [2.373, 7.236, 12.977], [9.304, 6.249, 5.584], [7.235, 2.443, 6.002], [7.643, 9.903, 6.403], [7.726, 0.898, 5.711], [8.436, 3.439, 9.981], [3.054, 4.784, 11.751], [0.268, 4.088, 5.667], [0.856, 7.983, 5.768], [8.357, 4.794, 23.62], [9.584, 8.353, 20.063], [1.813, 3.041, 23.244], [9.515, 10.128, 17.934], [8.355, 1.295, 23.616], [0.341, 10.043, 21.859], [9.728, 8.292, 22.146], [4.065, 1.372, 19.962], [7.221, 9.14, 16.408], [0.339, 3.044, 21.857], [3.52, 6.562, 19.382], [2.322, 9.204, 15.72], [10.19, 6.554, 18.399], [3.064, 10.049, 21.661], [4.321, 8.334, 20.045], [1.814, 10.042, 23.246], [1.814, 6.541, 23.24], [7.064, 6.542, 23.248], [1.483, 10.283, 19.138], [3.102, 3.336, 19.49], [4.48, 8.294, 22.143], [5.671, 1.787, 18.41], [3.108, 8.294, 23.612], [8.174, 9.899, 19.537], [6.448, 7.32, 17.112], [7.511, 5.835, 17.919], [7.06, 3.042, 23.245], [9.248, 2.812, 18.193], [8.496, 6.593, 19.452], [0.35, 1.236, 18.34], [0.665, 1.293, 23.672], [1.233, 3.294, 14.252], [3.108, 4.792, 23.611], [9.727, 1.292, 22.145], [3.437, 9.992, 19.316], [5.916, 8.296, 23.673], [5.59, 3.041, 21.855], [4.516, 10.489, 17.674], [9.252, 1.404, 20.068], [6.783, 1.418, 16.743], [0.554, 5.124, 14.728], [3.066, 6.544, 21.657], [1.283, 1.533, 16.741], [5.592, 6.544, 21.858], [4.475, 1.292, 22.145], [0.667, 4.795, 23.67], [6.991, 3.723, 14.848], [8.315, 10.043, 21.662], [7.063, 10.042, 23.245], [9.726, 4.793, 22.145], [8.358, 8.292, 23.618], [3.09, 7.475, 16.262], [0.667, 8.29, 23.671], [0.237, 4.615, 18.247], [5.577, 10.369, 15.851], [6.7, 6.362, 15.29], [4.969, 8.39, 15.768], [1.155, 2.889, 19.184], [10.166, 4.22, 16.427], [8.314, 6.542, 21.662], [0.342, 6.542, 21.851], [5.915, 4.792, 23.67], [2.106, 5.168, 18.895], [7.249, 8.147, 18.945], [4.479, 4.792, 22.141], [5.914, 1.292, 23.671], [3.061, 3.038, 21.658], [3.106, 1.294, 23.621], [6.544, 0.341, 19.466], [8.312, 3.046, 21.661], [2.416, 7.976, 18.262], [5.594, 10.044, 21.852], [8.344, 2.961, 16.287], [1.748, 8.717, 13.17], [2.981, 7.261, 11.473], [4.12, 2.974, 17.894], [9.296, 4.519, 19.942], [4.129, 2.512, 12.568], [5.443, 7.42, 14.068], [1.167, 6.204, 13.21], [7.18, 10.031, 12.049], [4.586, 6.653, 17.65], [8.905, 10.083, 15.847], [0.506, 8.471, 18.6], [5.861, 2.211, 13.611], [10.019, 2.277, 11.61], [1.716, 6.047, 16.067], [2.535, 1.938, 15.195], [10.39, 1.804, 13.479], [4.376, 4.832, 20.062], [9.08, 5.312, 14.401]]}, "structure_after_r2SCAN": {"cell_angstrom": [10.5, 10.5, 29.0], "elements": "O O O Si O O Si Si O O O O O O Si O O Si Si O O O Si O O Si Si Si Si O O O Si Si O O O O O O O O O Si O Si O O O O O O Si Si Si O Si O Si O Si O O Si O Si Si O O O O O O O Hf O O O Hf O O O Hf O O O O Hf Hf Hf O Hf Hf Hf O Hf Hf O Hf O Hf Hf O O O Hf Hf O O O O O Hf O O O Hf O O O Hf Hf O Hf O Hf Hf O O O O O O O O O Hf O O O O O O O In O O O O O Mg O In O In Mg In O O In In O O", "tags": "0010101110110011100001100000111101010111100011001100110001111111000011002121222112111212221121211121112122122111121222122221211111122211222212121111111111111111111", "positions_angstrom": [[1.993, 1.491, 8.922], [4.124, 2.274, 7.525], [9.509, 1.657, 15.022], [9.264, 4.665, 6.0], [8.657, 8.874, 9.91], [5.684, 2.677, 5.493], [5.23, 0.019, 9.433], [4.017, 3.557, 11.361], [8.153, 0.884, 10.312], [8.797, 4.752, 7.555], [1.692, 0.722, 13.966], [9.026, 6.953, 11.549], [2.145, 7.383, 7.985], [10.11, 0.345, 8.677], [5.687, 5.318, 9.932], [9.432, 9.547, 12.188], [3.315, 3.327, 9.918], [0.971, 0.713, 7.914], [4.201, 2.12, 5.919], [4.209, 0.537, 5.557], [8.827, 8.846, 6.01], [7.559, 3.168, 19.16], [8.713, 10.305, 9.212], [0.707, 1.694, 6.631], [6.186, 9.282, 5.989], [2.077, 8.446, 6.752], [9.853, 7.606, 6.32], [4.667, 9.713, 6.378], [9.095, 3.084, 19.629], [6.636, 0.241, 13.791], [6.604, 6.508, 10.506], [6.516, 4.711, 8.71], [0.854, 7.152, 8.949], [7.444, 6.763, 11.835], [7.365, 2.613, 7.624], [5.504, 4.159, 11.068], [4.688, 10.034, 7.966], [5.028, 1.435, 9.981], [1.46, 5.853, 9.767], [0.55, 8.151, 10.234], [6.845, 8.038, 12.641], [10.065, 7.369, 7.946], [2.804, 2.816, 5.346], [7.881, 3.848, 8.542], [5.969, 9.483, 10.369], [8.682, 2.293, 11.037], [1.689, 9.894, 7.357], [1.978, 3.761, 7.623], [7.785, 2.407, 12.347], [4.203, 5.853, 9.541], [3.549, 8.567, 6.077], [7.71, 10.076, 8.013], [7.755, 5.314, 14.317], [2.903, 5.928, 10.545], [2.926, 2.761, 8.492], [8.186, 3.61, 5.327], [1.425, 3.113, 6.238], [7.106, 5.523, 12.846], [9.682, 8.387, 11.094], [3.783, 7.082, 14.068], [1.598, 9.65, 14.409], [10.623, 9.168, 14.814], [4.862, 1.648, 15.115], [2.634, 7.419, 12.924], [9.304, 6.249, 5.584], [7.235, 2.443, 6.002], [7.643, 9.903, 6.403], [7.726, 0.898, 5.711], [8.559, 3.459, 9.923], [3.05, 4.827, 11.752], [0.268, 4.088, 5.667], [0.856, 7.983, 5.768], [8.925, 4.948, 23.506], [10.134, 8.516, 19.952], [2.38, 3.196, 23.13], [10.033, 10.298, 17.769], [8.922, 1.449, 23.501], [0.909, 10.197, 21.744], [10.295, 8.446, 22.031], [4.614, 1.524, 19.866], [7.574, 9.248, 16.236], [0.907, 3.198, 21.742], [4.032, 6.713, 19.306], [2.533, 9.256, 15.695], [10.678, 6.726, 18.264], [3.632, 10.204, 21.546], [4.858, 8.49, 19.933], [2.381, 10.197, 23.132], [2.381, 6.695, 23.125], [7.632, 6.696, 23.133], [2.01, 10.496, 18.941], [3.637, 3.506, 19.38], [5.047, 8.448, 22.028], [6.199, 1.909, 18.33], [3.675, 8.448, 23.498], [8.748, 10.074, 19.423], [6.874, 7.447, 17.03], [7.959, 5.989, 17.837], [7.628, 3.196, 23.13], [9.802, 2.926, 18.037], [9.009, 6.755, 19.322], [0.92, 1.441, 18.052], [1.232, 1.447, 23.558], [1.457, 3.505, 14.019], [3.675, 4.946, 23.496], [10.295, 1.447, 22.03], [3.934, 10.154, 19.244], [6.484, 8.45, 23.558], [6.157, 3.195, 21.74], [5.001, 10.631, 17.612], [9.834, 1.561, 19.954], [7.233, 1.488, 16.633], [0.806, 5.28, 14.63], [3.634, 6.698, 21.542], [1.862, 1.843, 16.49], [6.16, 6.698, 21.743], [5.042, 1.446, 22.03], [1.234, 4.949, 23.556], [7.254, 3.843, 14.858], [8.883, 10.197, 21.547], [7.63, 10.197, 23.13], [10.293, 4.947, 22.031], [8.925, 8.447, 23.504], [3.41, 7.562, 16.213], [1.234, 8.444, 23.556], [0.797, 4.822, 18.041], [5.923, 10.494, 15.746], [7.036, 6.488, 15.216], [5.252, 8.543, 15.679], [1.707, 3.052, 18.97], [10.41, 4.484, 16.312], [8.882, 6.697, 21.548], [0.91, 6.696, 21.736], [6.483, 4.946, 23.555], [2.628, 5.335, 18.844], [7.812, 8.328, 18.797], [5.046, 4.946, 22.026], [6.481, 1.446, 23.556], [3.628, 3.192, 21.543], [3.674, 1.448, 23.506], [7.106, 0.482, 19.383], [8.879, 3.2, 21.546], [2.878, 8.109, 18.207], [6.161, 10.198, 21.737], [8.692, 3.135, 16.233], [2.23, 8.97, 13.094], [3.123, 7.306, 11.387], [4.71, 3.169, 17.835], [9.875, 4.653, 19.792], [4.176, 2.646, 12.706], [5.691, 7.489, 14.055], [1.326, 6.551, 13.231], [7.293, 9.968, 11.953], [5.015, 6.774, 17.532], [9.242, 10.259, 15.746], [0.991, 8.682, 18.443], [6.13, 2.35, 13.524], [10.231, 2.194, 11.433], [2.053, 6.038, 16.097], [2.957, 2.206, 14.752], [10.639, 1.952, 13.343], [4.927, 4.999, 19.961], [9.339, 5.39, 14.208]]}, "run_times": ["melt and quench of 2 cells with the learned potential PET-MAD, 64 runs (163 atoms): 2,043 to 5,865 s each on 4 vCPUs (AMD EPYC, Intel Xeon).", "r²SCAN relaxation, 128 runs (163 atoms): 87 to 713 s each on 16 vCPUs (AMD EPYC, Intel Xeon).", "HSE06 single point, 4 runs (163 atoms): 634 to 851 s each on 16 vCPUs (AMD EPYC, Intel Xeon)."]}